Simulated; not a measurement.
{"formula": "PbS", "space_group": "Fm-3m", "property": "surface energy and band edges", "of": {"face": "(1 0 0)", "termination": "PbS, with PbS at 2.97 Å beneath it as cut"}, "method": {"name": "r²SCAN+rVV10 on a slab, with HSE06 for the band edges that are marked so", "program": "dft", "known_error": "In our tests on ten faces, ionisation energies were on average 0.4 eV off in HSE06 and 0.8 in r²SCAN, and up to 1.1 and 1.7 too low (MgO), and seven faces' affinities 0.3 and 0.4 eV off on average, and up to 0.9 and 1.2; the surface energy is untested."}, "notes": ["The cut breaks 11.3 Pb–S (2.97 Å) bonds per nm², for the two new faces together.", "The slab is bare and stoichiometric. A learned potential (PET-OMat) chose its cut and starting positions, from which r²SCAN+rVV10 relaxed it, with its middle held. A reconstruction may have been missed.", "The remaining notes are on the crystal's structure and ground state.", "The ground state's two gaps alone don't show whether spin–orbit coupling has inverted the bands.", "Without spin–orbit coupling, the gap in r²SCAN+rVV10 of a compound of Pb, Bi or Po can be far wider than the real one, as it is in PbTe and Bi₂Te₃.", "With spin–orbit coupling a gap in r²SCAN+rVV10 is usually too narrow, unless the bands are inverted, so it needn't be nearer the real one than the gap without."], "caution": "Some of these results are doubtful; see the notes after them.", "values": {"surface_energy_J_per_m2": 0.38, "ionisation_energy_eV": 4.27, "electron_affinity_eV": 3.69, "ionisation_energy_hse06_eV": 4.36, "electron_affinity_hse06_eV": 3.55, "gap_at_face_eV": 0.59, "tensile_surface_stress_averaged_over_directions_N_per_m": 0.3, "outer_atoms_move_out_from_slab_middle_A": {"Pb": -0.05, "S": -0.09}}, "measured": ["Measured on PbS (Fm-3m): electron affinity 4.6 eV (300 K).", "Measured on PbS (Fm-3m): ionisation energy 5 eV (photoemission threshold)."], "structure": {"cell": {"a": 5.941}, "sites": [["Pb", "4a", 0, 0, 0], ["S", "4b", 0.5, 0.5, 0.5]], "relaxed_in": "r²SCAN+rVV10", "starting_structure": "a measured one from the Crystallography Open Database", "slab": {"atoms": 14, "thickness_A": 20.8, "surface_cell": {"a": 4.2, "b": 4.2, "gamma": 90.0}}}, "ground_state": {"method": "r²SCAN+rVV10", "program": "dft", "energy_above_hull_meV_per_atom": 0, "magnetic_order": "none"}, "notes_on_the_results": {"notes": ["The values leave out spin–orbit coupling, which takes the crystal's gap from 0.59 to 0.10 eV, and can move both band edges. If it inverts the bands, the real face may have states that cross the gap."]}, "run_times": {"this_property": ["The learned potential PET-OMat, first guess at the structure, which DFT may not use (2 atoms): 7 s on 4 vCPUs (Intel Xeon).", "The learned potential PET-OMat, screening and relaxations of candidate slabs, 3 runs (at most 128 atoms): from 26 s (1 face) to 53 s (7 faces) on 16 vCPUs, summing to 1.9 min.", "r²SCAN+rVV10 relaxation in a fixed cell (10 atoms, 36 k-points, cell with vacuum, 3 steps): 33 s on 4 vCPUs (AMD EPYC).", "r²SCAN+rVV10 relaxation in a fixed cell, 7 runs (cell with vacuum): from 30 s (14 atoms, 36 k-points, 3 steps) to 7.2 min (64 atoms, 8 k-points, 5 steps) on 16 vCPUs, summing to 19 min.", "r²SCAN+rVV10 single point, 9 runs: from 4 s (2 atoms, 588 k-points) to 57 s (24 atoms, 9 k-points, cell with vacuum) on 4 vCPUs (AMD EPYC), summing to 2.6 min.", "r²SCAN+rVV10 single point, 7 runs (cell with vacuum): from 16 s (20 atoms, 28 k-points) to 2.0 min (64 atoms, 15 k-points) on 16 vCPUs, summing to 5.2 min.", "r²SCAN+rVV10 single point with band energies, 4 runs (cell with vacuum): from 9 s (14 atoms, 49 k-points, bands at 23 k-points) to 4.8 min (64 atoms, 15 k-points, bands at 18 k-points) on 16 vCPUs, summing to 7.0 min.", "r²SCAN+rVV10 single point with band energies (2 atoms, 7×7×7 k-mesh, bands at 1 k-point): 2 s on 4 vCPUs (AMD EPYC).", "HSE06 single point with band energies (2 atoms, 7×7×7 k-mesh, bands at 1 k-point): 7 s on 16 vCPUs (Intel Xeon).", "HSE06 single point, 4 runs (cell with vacuum): from 22 s (10 atoms, 16 k-points) to 98 min (48 atoms, 6 k-points) on 16 vCPUs, summing to 1.8 h.", "Together these used 38 vCPU-hours.", "These runs were for 4 cuts of its faces together."]}}